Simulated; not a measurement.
{"series": "Core levels of the products of the adsorption of the hydrogen halides on amorphous Si₃N₄ with 4.3 NH₂ and 4.3 NH per nm²", "what_changes": "the halogen", "about": "These values are gathered from the members' own records, and the series may have further members that aren't given here. A pair of members is compared in the methods that have both. The methods disagree on it if two put it in opposite orders, each by more than any stated margin, and it's otherwise too close to tell if one is within that margin. Signs are counted likewise. A percentage is null where the mean size is within the margin. Agreement between methods doesn't show that they're right.", "quantities": [{"quantity": "shift of the named atom's line from the free molecule's, in eV", "methods_and_checks": ["Plane-wave PAW DFT in VASP 6.6.1, as the difference of total energies with and without a core hole, corrected on a surface for the hole's periodic images. Each functional takes the same structure, which r²SCAN+rVV10 in our DFT code relaxed, mostly from a learned potential's proposal. Each element's binding energies are tied to one measured line, so the functionals' agreement on their size shows little, and it's their changes between members that test them. The runs have a frozen core, and on our test molecules r²SCAN's 2p shifts of Al, Si, P and S were on average 6 to 7% larger than all-electron PySCF's, by up to 0.6 eV, and some metals' were off by as large a share or more. A small shift whose initial- and final-state parts nearly cancel can be off by a larger one. A member with unlike atoms of an element gives the sort that its note names. Unless the quantity names an element, that atom can be of another element from one member to the next, as the one that binds comes first. Outside metals each face has its own zero, its vacuum level, so a change of binding energy between faces includes that of their potentials, and spectra wouldn't show it as it stands. Members can differ in their site and coverage, and their own records have the known errors."], "members": [{"member": "HCl", "note": "2p3/2 of Cl (which has no bond to the surface); counted from free HCl's Cl bonded to H; its sort is unchecked against measurements", "r²SCAN": -6.53, "HSE06": -6.6, "PBEsol": -6.38}, {"member": "HBr", "note": "3d5/2 of Br (which has no bond to the surface); counted from free HBr's Br bonded to H; its sort is unchecked against measurements", "r²SCAN": -6.03, "HSE06": -6.08, "PBEsol": -5.87}], "agreement": {"margin": 0.1, "all methods": {"on_each_member's_sign": {"agree": 2, "disagree": 0}, "on_each_pair's_order": {"agree": 1, "disagree": 0}}, "HSE06 against r²SCAN": {"on_each_member's_sign": {"agree": 2, "disagree": 0}, "on_each_pair's_order": {"agree": 1, "disagree": 0}, "mean_difference": -0.06, "mean_absolute_difference_as_percent_of_the_mean_size": 1.0, "mean_absolute_difference_in_changes_between_members_as_percent_of_their_mean_size": 4.0}, "PBEsol against r²SCAN": {"on_each_member's_sign": {"agree": 2, "disagree": 0}, "on_each_pair's_order": {"agree": 1, "disagree": 0}, "mean_difference": 0.155, "mean_absolute_difference_as_percent_of_the_mean_size": 2.5, "mean_absolute_difference_in_changes_between_members_as_percent_of_their_mean_size": 2.0}}}, {"quantity": "shift from the substrate's own line, of a surface atom that the species has changed, in eV", "methods_and_checks": ["Plane-wave PAW DFT in VASP 6.6.1, as the difference of total energies with and without a core hole, corrected on a surface for the hole's periodic images. Each functional takes the same structure, which r²SCAN+rVV10 in our DFT code relaxed, mostly from a learned potential's proposal. Each element's binding energies are tied to one measured line, so the functionals' agreement on their size shows little, and it's their changes between members that test them. The runs have a frozen core, and on our test molecules r²SCAN's 2p shifts of Al, Si, P and S were on average 6 to 7% larger than all-electron PySCF's, by up to 0.6 eV, and some metals' were off by as large a share or more. A small shift whose initial- and final-state parts nearly cancel can be off by a larger one. A member with unlike atoms of an element gives the sort that its note names. Unless the quantity names an element, that atom can be of another element from one member to the next, as the one that binds comes first. Outside metals each face has its own zero, its vacuum level, so a change of binding energy between faces includes that of their potentials, and spectra wouldn't show it as it stands. Members can differ in their site and coverage, and their own records have the known errors."], "members": [{"member": "HCl", "note": "1s of surface N bonded to 2 H and 2 Si; its sort is unchecked against measurements", "r²SCAN": 2.37, "HSE06": 2.36, "PBEsol": 2.19}, {"member": "HBr", "note": "1s of surface N bonded to 2 H and 2 Si; its sort is unchecked against measurements", "r²SCAN": 2.46, "HSE06": 2.47, "PBEsol": 2.29}], "agreement": {"margin": 0.1, "all methods": {"on_each_member's_sign": {"agree": 2, "disagree": 0}, "on_each_pair's_order": {"agree": 0, "disagree": 0, "too_close_to_tell": 1}}, "HSE06 against r²SCAN": {"on_each_member's_sign": {"agree": 2, "disagree": 0}, "on_each_pair's_order": {"agree": 0, "disagree": 0, "too_close_to_tell": 1}, "mean_difference": 0.0, "mean_absolute_difference_as_percent_of_the_mean_size": 0.4, "mean_absolute_difference_in_changes_between_members_as_percent_of_their_mean_size": null}, "PBEsol against r²SCAN": {"on_each_member's_sign": {"agree": 2, "disagree": 0}, "on_each_pair's_order": {"agree": 0, "disagree": 0, "too_close_to_tell": 1}, "mean_difference": -0.175, "mean_absolute_difference_as_percent_of_the_mean_size": 7.2, "mean_absolute_difference_in_changes_between_members_as_percent_of_their_mean_size": null}}}]}